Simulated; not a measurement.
{"formula": "Pt2HfSn", "space_group": "Cmcm", "property": "electric field gradients and quadrupole couplings", "method": {"name": "r²SCAN", "program": "dft", "known_error": "These runs use's own PAW data, which differ from the ground state's."}, "notes": ["The gradients are for atoms at rest. Vzz is the tensor's principal value of largest size. A coupling is the size of eQVzz/h, for the isotope's tabulated quadrupole moment Q (Stone, IAEA, INDC(NDS)-0833, 2021).", "Spin–orbit coupling is left out, which can move the gradients at and beside Pt, Hf and Sn. In our tests it moved some heavy elements' by next to nothing, and Bi's in Bi₂Se₃ by over half.", "We haven't compared a gradient at Pt with measurement, so the known error doesn't cover it."], "caution": "Some of these results are doubtful; see the notes after them.", "structure": {"cell": {"a": 3.37, "b": 12.854, "c": 6.958}, "sites": [["Pt", "8f", 0, 0.1082, 0.0416], ["Hf", "4c", 0, 0.4743, 0.25], ["Sn", "4c", 0, 0.7432, 0.25]], "relaxed_in": "r²SCAN", "starting_structure": "a calculated one from the Alexandria database"}, "values": {"sites": {"Pt": {"Vzz_1e21_V_per_m2": 17.4, "asymmetry": 0.61, "Vzz_axis": "along a"}, "Hf": {"Vzz_1e21_V_per_m2": 19.8, "asymmetry": 0.45, "isotope": "177Hf", "quadrupole_coupling_size_MHz": 1616, "highest_NQR_line_MHz": 339}, "Sn": {"Vzz_1e21_V_per_m2": 12.7, "asymmetry": 0.79}}}, "ground_state": {"method": "r²SCAN", "program": "dft", "energy_above_hull_meV_per_atom": 119, "magnetic_order": "none"}, "notes_on_the_results": {"notes": ["By Löwdin's projections in the DFT code, Pt's d orbitals hold 8.99 electrons, and dxy + dx²−y² − (dxz + dyz)/2 − dz² is −0.02, with z along the axis of Vzz. These counts move charge from anions to cations, so they compare only between sites with like neighbours, and to about 0.03 electron. A positive imbalance makes Vzz more positive, but uneven p orbitals, which aren't counted, often outweigh it.", "The gradient at Pt is what is left of large parts that cancel.", "At Hf and Sn, a coarser mesh of k-points may change the gradient by up to a quarter, or by 0.04 × 10²¹ V/m² where it is small."]}, "run_times": {"this_property": ["r²SCAN single point with electric field gradients (8 atoms, 2,700 k-points): 2.9 min on 4 vCPUs (Intel Xeon).", "r²SCAN single point with electric field gradients on a coarser k-mesh as a check (8 atoms, 1,260 k-points): 77 s on 4 vCPUs (Intel Xeon).", "r²SCAN single point (8 atoms, 600 k-points): 55 s on 4 vCPUs (Intel Xeon).", "Together these used 21 vCPU-minutes."]}}